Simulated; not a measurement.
{"formula": "La6Bi2SbSe3", "space_group": "C2/m", "property": "orbital make-up of the electronic states", "method": {"name": "r²SCAN+rVV10, with Löwdin's projections of the states", "program": "our DFT code", "known_error": "In our tests on 61 crystals, our DFT code and VASP agreed within 0.05 eV on a centre and 1 point on a share nine times in ten, but another choice of orbitals often changes a share by 10 to 60% of itself, and typically moves a centre by 0.1 eV, or by 0.3 for an early metal's d and 0.7 for a metal's p."}, "notes": ["Our DFT code projects the states on free atoms' orbitals, made orthogonal by Löwdin's method, and our own script averages over energy, so counts and shares are approximate.", "A shell's centre is the mean energy of the middle 80% of its filled states, over all its element's atoms, and its marks are the means around their 10% and 90% points. Its count includes its share of the bonds, so a formally empty shell has one too.", "Energies are from the Fermi level, and states are counted down to −12 eV, or −17 for La 5d, Bi 6s, Bi 6p, Sb 5s, Sb 5p and Se 4p. A shell may have gaps between its marks, so its centre is a mean and needn't be a level. Weight in a distant band can pull a mark far out, and the centre too.", "Densities of states are of both spins, and are converged to about 5%, except beside narrow peaks and in dips. Those at the Fermi level are averaged over about 0.1 eV, so beside a steep edge they take in its tail.", "The rest of the states lies in shells that aren't named, such as most elements' outer s, or in no orbital, as between the atoms. Most metals' empty p shells aren't projected on, so their neighbours' counts and shares take in part of that weight.", "The d shell of La is wide enough to take in part of the neighbours' states, so its weight in the filled states and at the Fermi level can be too high.", "The f shell of La is empty in the free atom, so its count is mixed in from other states, and its weight in the filled states and at the Fermi level depends much on the projection.", "These states are calculated without spin–orbit coupling, which would split Bi 6p, Sb 5p and Se 4p."], "values": {"filled_shells": {"La 5d": {"electrons_per_atom": 2.0, "centre_eV": null, "lower_mark_eV": null, "upper_mark_eV": -0.4}, "La 4f": {"electrons_per_atom": 0.2, "centre_eV": -2.0, "lower_mark_eV": -4.5, "upper_mark_eV": -0.2}, "Bi 6s": {"electrons_per_atom": 1.5, "centre_eV": -10.78, "lower_mark_eV": -10.9, "upper_mark_eV": -10.7}, "Bi 6p": {"electrons_per_atom": 3.6, "centre_eV": -2.24, "lower_mark_eV": -3.1, "upper_mark_eV": -1.6}, "Sb 5s": {"electrons_per_atom": 1.5, "centre_eV": -9.22, "lower_mark_eV": -9.3, "upper_mark_eV": -9.0}, "Sb 5p": {"electrons_per_atom": 3.7, "centre_eV": -2.39, "lower_mark_eV": -3.1, "upper_mark_eV": -1.7}, "Se 4p": {"electrons_per_atom": 4.5, "centre_eV": -4.32, "lower_mark_eV": -4.8, "upper_mark_eV": -3.5}}, "states_at_the_fermi_level_per_eV_per_atom": 0.46, "mean_states_per_eV_per_atom_in_ranges_from_the_fermi_level": {"−1.5 to 0 eV": 0.2, "−0.3 to 0 eV": 0.4, "0 to 0.3 eV": 0.46, "0 to 1.5 eV": 1.11}, "shares_at_the_fermi_level_percent": {"La 5d": 71, "La 4f": 14, "Bi 6p": 4, "Se 4p": 3, "Sb 5p": 2, "the rest": 5}, "states_at_the_fermi_level_per_eV_per_atom_of_its_element": {"La 5d": 0.66, "La 4f": 0.13, "Bi 6s": 0.002, "Bi 6p": 0.12, "Sb 5s": 0.002, "Sb 5p": 0.097, "Se 4p": 0.052}}, "structure": {"cell": {"a": 19.516, "b": 4.494, "c": 8.946, "beta": 102.89}, "sites": [["La", "4i", 0.1629, 0, 0.5928], ["La", "4i", 0.1685, 0, 0.0736], ["La", "4i", 0.4963, 0, 0.2535], ["Bi", "4i", 0.3333, 0, 0.666], ["Sb", "2a", 0, 0, 0], ["Se", "2c", 0, 0, 0.5], ["Se", "4i", 0.3328, 0, 0.1662]], "relaxed_in": "r²SCAN+rVV10", "starting_structure": "a calculated one from the Alexandria database"}, "ground_state": {"method": "r²SCAN+rVV10", "program": "our DFT code", "energy_above_hull_meV_per_atom": 16, "magnetic_order": "none"}, "notes_on_the_results": {"notes": ["Part of La 5d lies far down, among the s bands, which pull its lower mark down to −8.1 eV, and can pull its centre too, which comes out at −2.84 eV, so neither is given as a value.", "Within 1.5 eV of the Fermi level the density of states, per eV and atom and averaged over about 0.1 eV, is highest (5.47) at the upper end of that range. Within 1.5 eV of the Fermi level it is lowest (0.042) at −1.10 eV."]}, "run_times": {"this_property": ["Our DFT code, r²SCAN+rVV10 single point with density of states (12 atoms, 256 k-points, 1,800-point k-mesh for the density of states): 2.2 min on 16 vCPUs (AMD EPYC)."]}}